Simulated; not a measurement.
{"formula": "SrCu2O2", "space_group": "I4_1/amd", "property": "the gap, split-off energies, and Rashba and valley splittings of an insulator", "method": {"name": "a study of the band edges with spin–orbit coupling, starting from the crystal as relaxed in r²SCAN", "program": "dft", "settings": {"functional": "r2SCAN"}, "run_in": "r²SCAN with spin–orbit coupling", "as_run": ["The DFT code calculated the crystal again in r²SCAN with spin–orbit coupling, self-consistently and with no atom moved."], "in_general": "The DFT code finds the band edges self-consistently with spin–orbit coupling, on the ground state's structure. A Rashba or other linear coefficient is half the slope at which the spins' branches part, from where time reversal joins them. In r²SCAN, split-off energies lie typically 5% under the measurements in Carrier and Wei (arXiv:cond-mat/0403409). One giant Rashba splitting matches Sakano's photoemission (arXiv:1205.3005). The gaps are too narrow. The DFT code gives the levels and spins. Our own scripts take their differences and slopes, and take the crystal field out of a split-off energy by Hopfield's model."}, "notes": ["The DFT code calculated the crystal again in r²SCAN with spin–orbit coupling, self-consistently and with no atom moved.", "The crystal has an inversion, which with time reversal keeps every level twofold, so no band's spins are split."], "structure": {"origin_choice": 2, "cell": {"a": 5.459, "c": 9.795}, "sites": [["Sr", "4a", 0, 0.75, 0.125], ["Cu", "8d", 0, 0, 0.5], ["O", "8e", 0, 0.25, 0.1251]], "relaxed_in": "r²SCAN", "starting_structure": "a calculated one from the Materials Project"}, "values": {"band_gap_with_spin–orbit_coupling_in_r²SCAN_in_eV": 2.09, "split-off_energy_of_the_valence_edge_in_r²SCAN_in_eV": null, "spin_splitting_at_the_valence_edge_in_r²SCAN_in_meV": 0, "linear_coefficient_of_the_valence_edge's_spin_splitting_in_r²SCAN_in_eV_Å": 0, "share_of_Rashba's_pattern_in_the_valence_edge's_spins_in_r²SCAN_in_%": 0, "share_of_the_valence_edge's_spins_on_one_axis_in_r²SCAN_in_%": null, "overall_share_of_the_valence_edge's_spins_on_one_axis_in_r²SCAN_in_%": null, "split-off_energy_of_the_conduction_edge_in_r²SCAN_in_eV": null, "spin_splitting_at_the_conduction_edge_in_r²SCAN_in_meV": 0, "linear_coefficient_of_the_conduction_edge's_spin_splitting_in_r²SCAN_in_eV_Å": 0, "share_of_Rashba's_pattern_in_the_conduction_edge's_spins_in_r²SCAN_in_%": 0, "share_of_the_conduction_edge's_spins_on_one_axis_in_r²SCAN_in_%": null, "overall_share_of_the_conduction_edge's_spins_on_one_axis_in_r²SCAN_in_%": null, "valley_splitting_of_the_valence_edge_in_r²SCAN_in_meV": 0}, "notes_on_the_results": {"notes": ["Band gap with the coupling: 2.09 eV, direct, at Γ, against 2.12 eV without it.", "Without the coupling, the valence edge at Γ has three levels within 145 meV. With it, the second pair of levels there lies 16 meV lower than the first, and the third 225 meV lower. The closest fit to one threefold level has a split-off energy of 158 meV. That doesn't count as a value, since the fit misses one of the levels by 27 meV.", "Without the coupling, the conduction edge at Γ has three levels within 92 meV. With it, the second pair of levels there lies 77 meV higher than the first, and the third 96 meV higher. The closest fit to one threefold level has a split-off energy of 19 meV. That doesn't count as a value, since unrelated levels can fit so small an energy by chance."]}, "run_times": {"this_calculation": ["r²SCAN+SOC single point with band energies (10 atoms, 75 k-points, with a search for the band edges over many further k-points): 7 s on 16 vCPUs (AMD EPYC)."]}}